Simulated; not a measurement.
{"formula": "Ti3BiH", "space_group": "Pm-3m", "property": "Bader charges", "method": {"name": "r²SCAN, with Bader's analysis of the density", "program": "our DFT code", "known_error": "In our tests on over 100 crystals, our DFT code's and VASP's mean charges of an element differed by 0.01 e in the median, and by about 0.3 e at most, in perchlorates, where our DFT code's match a calculation with all the electrons."}, "notes": ["A Bader charge is not an oxidation state: in a salt it's usually smaller, and in an alloy it also counts how the atoms share the space.", "Our own script averages the atoms' charges, and gives any maximum of the density on a bond between two like atoms of a non-metal or metalloid to those atoms.", "Electrons between the atoms, as in an electride, count as an atom's unless the density has a maximum there.", "The values leave out spin–orbit coupling."], "caution": "The crystal's structure or ground state is in some doubt; see the notes after the results.", "values": {"mean_charges_e": {"Ti": 0.81, "Bi": -1.59, "H": -0.84}, "mean_basin_volumes_Å3": {"Ti": 13.0, "Bi": 29.6, "H": 6.1}}, "structure": {"cell": {"a": 4.213}, "sites": [["Ti", "3c", 0, 0.5, 0.5], ["Bi", "1a", 0, 0, 0], ["H", "1b", 0.5, 0.5, 0.5]], "relaxed_in": "r²SCAN", "starting_structure": "a calculated one, made by putting other elements into a structure from the Materials Project or the Crystallography Open Database and relaxing it with the learned potential PET-OMat"}, "ground_state": {"method": "r²SCAN", "program": "our DFT code", "energy_above_hull_meV_per_atom": 19, "magnetic_order": "antiferromagnetic"}, "notes_on_the_results": {"notes": ["The remaining notes are on the crystal's structure and ground state.", "DFT often gives a metal weak moments that the real one lacks, so this one's may not be real.", "In its magnetic order, a distortion strains the crystal by up to 0.2%, which is averaged out in the structure that is given."]}, "run_times": {"this_property": ["Our DFT code, r²SCAN single point with Bader charges (10 atoms, 9×9×9 k-mesh, spin-polarised): 44 s on 16 vCPUs (Intel Xeon)."]}}